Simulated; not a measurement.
{"formula": "C9H14ClN3O3", "space_group": "P2_1", "property": "spin–orbit splittings at the band edges", "method": {"name": "r²SCAN with spin–orbit coupling", "program": "dft", "known_error": "In our tests on 11 semiconductors with no atom heavier than tellurium, r²SCAN's split-off energies were typically 5% under the measured ones (in Carrier and Wei, arXiv:cond-mat/0403409), while its gaps are usually too narrow, and its spin splittings have had only one test against measurement (Sakano et al., arXiv:1205.3005)."}, "notes": ["The bands, and so the gap, were made self-consistent with spin–orbit coupling, with no atom moved.", "Coordinates of k are in the reciprocal axes of the conventional cell.", "The remaining notes are on the crystal's structure and ground state.", "In a crystal of molecules, the gap in r²SCAN+rVV10 was typically 35 to 45% narrower than by G₀W₀ in our tests."], "values": {"r²SCAN_gap_without_the_coupling_eV": 3.6, "r²SCAN_gap_with_the_coupling_eV": 3.6, "valence_top_at": "near k = (0, 0.33, 0.5)", "conduction_bottom_at": "zone-boundary point k = (0.5, 0, −0.5)", "valence_spin_splitting_meV": 3, "conduction_spin_splitting_meV": 0, "conduction_spin_splitting_coefficient_α_eV_Å": "under 0.05"}, "structure": {"cell": {"a": 5.331, "b": 11.935, "c": 8.509, "beta": 105.47}, "sites": [["C", "2a", 0.0105, 0, 0.1817], ["C", "2a", 0.0139, 0.2327, 0.142], ["C", "2a", 0.0914, 0.4854, 0.4713], ["C", "2a", 0.1133, 0.5886, 0.3704], ["C", "2a", 0.1283, 0.6831, 0.7668], ["C", "2a", 0.1589, 0.1629, 0.0645], ["C", "2a", 0.2737, 0.5141, 0.6376], ["C", "2a", 0.3981, 0.618, 0.4376], ["C", "2a", 0.4708, 0.7393, 0.4233], ["H", "2a", -0.0119, 0.6572, 0.3898], ["H", "2a", 0.0124, 0.3224, 0.1256], ["H", "2a", 0.0661, 0.57, 0.2408], ["H", "2a", 0.1054, 0.9658, 0.523], ["H", "2a", 0.1692, 0.4127, 0.4221], ["H", "2a", 0.2521, 0.7308, 0.7094], ["H", "2a", 0.2484, -0.0008, 0.0249], ["H", "2a", 0.2759, 0.8084, 0.22], ["H", "2a", 0.3653, 0.4411, 0.7069], ["H", "2a", 0.3331, 0.2846, 0.9664], ["H", "2a", 0.3538, 0.7947, 0.4788], ["H", "2a", 0.3245, 0.2515, 0.511], ["H", "2a", 0.4031, 0.1475, 0.9182], ["H", "2a", 0.5151, 0.5654, 0.3787], ["O", "2a", 0.0175, 0.8985, 0.2055], ["O", "2a", 0.4374, 0.7658, 0.2568], ["O", "2a", 0.4612, 0.5878, 0.6099], ["N", "2a", 0.1281, 0.5706, 0.7443], ["N", "2a", 0.1397, 0.0503, 0.0819], ["N", "2a", 0.3065, 0.2006, 0.975], ["Cl", "2a", 0.4866, 0.9471, 0.8871]], "relaxed_in": "r²SCAN+rVV10", "starting_structure": "a measured one from the Crystallography Open Database"}, "ground_state": {"method": "r²SCAN+rVV10", "program": "dft", "energy_above_hull_meV_per_atom": 179, "magnetic_order": "none"}, "notes_on_the_results": {"notes": ["Without the coupling, neither edge is a threefold level that lies clear of the other bands, so no split-off energy is given.", "Spins at the valence edge: the band's two branches lie 3.3 meV apart. The edge lies 0.088 Å⁻¹ from the zone-boundary point k = (0, 0.5, 0.5), where time reversal makes them meet, and 2.2 meV higher than the band there. The mean of the two branches is higher at the edge too, and without the coupling the edge already lies 0.06 Å⁻¹ from that point. So it has been moved by something besides the splitting, and no linear coefficient describes it. Close to that point the band's branches part by 2αk, with α of 0.09 eV Å along [0 1 0] and next to nothing across it, which doesn't count as the edge's.", "Spins at the conduction edge: the band's two branches lie within 1 meV of each other. Near the zone-boundary point k = (0.5, 0, −0.5) they have no splitting that is linear in k, or one with a coefficient under 0.05 eV Å."]}, "run_times": {"this_property": ["r²SCAN single point, 2 runs (60 atoms): 11 s (24 k-points) and 25 s (84 k-points) on 16 vCPUs (AMD EPYC).", "r²SCAN single point with band energies, 3 runs (60 atoms, 24 k-points): from 11 s (bands at 10 k-points) to 36 s (bands at 76 k-points) on 16 vCPUs (AMD EPYC), summing to 78 s.", "r²SCAN+SOC single point with band energies (60 atoms, 24 k-points, with a search for the band edges over many further k-points): 2.8 min on 16 vCPUs (AMD EPYC).", "Together these used 74 vCPU-minutes."]}}